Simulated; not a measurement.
{"formula": "LiAcHf2N4", "space_group": "Cmcm", "property": "relaxed structure and formation energy", "method": {"name": "r²SCAN", "program": "dft", "known_error": "On compounds other than oxides and halides in our tests, it missed measured formation enthalpies by 0.06 eV per atom and volumes by 1.6% on average."}, "notes": ["A learned potential took the relaxation's first steps, and DFT finished it. No distortion of lower symmetry was looked for, except any that an order of spins or orbitals brings, so the crystal may be unstable against one.", "The values with spin–orbit coupling rest on a further run, with no atom moved. All the others leave it out.", "The hull is built from a list of measured and predicted phases of these elements, in the same method. Most of those were relaxed by a learned potential and then loosely by DFT, which in a few left the potential's cell as it was.", "In our tests the cohesive energies of 22 transition metals missed by 0.4 eV per atom on average, and a compound carries its elements' errors in proportion.", "A label such as N1 counts that element's sites, in the structure's order.", "The formation energy is relative to bcc Li, fcc Ac, hcp Hf and N₂ molecules.", "Our list of phases has no other structure of this formula, so none was compared.", "Actinium has no stable isotope, so this crystal is radioactive."], "caution": "Some of these results are doubtful; see the notes after them.", "values": {"formation_energy_eV_per_atom": -1.675, "energy_above_hull_meV_per_atom": 0, "cohesive_energy_eV_per_atom": 6.3, "band_gap_eV": 0.41, "gap_is_direct": false, "least_direct_gap_eV": 0.68, "density_g_per_cm3": 10.53, "volume_Å3_per_atom": 12.75, "magnetic_order": "none", "formation_energy_with_spin_orbit_eV_per_atom": -1.671, "band_gap_with_spin_orbit_eV": 0.4, "least_direct_gap_with_spin_orbit_eV": 0.68, "dimensions_of_bonding": 3, "is_polar": false, "nearest_neighbours_Å": {"Li–N": 1.91, "Hf–N": 2.15, "Ac–N": 2.57}, "neighbours": {"Li": "4 N (2 at 1.91 and 2 at 1.94 Å) [LiN₄ tetrahedron, angles 106 to 118°]", "Ac": "8 N (2 at 2.57, 4 at 2.76 and 2 at 3.01 Å), 3 Li (1 at 2.95 and 2 at 3.03 Å), 2 Ac at 3.33 Å and 10 Hf (2 at 3.58, 4 at 3.78 and 4 at 3.83 Å) [1 more N at 3.53 Å]", "Hf": "6 N at 2.15 to 2.32 Å, 2 Li at 2.74 Å, 5 Hf (1 at 3.24, 2 at 3.27 and 2 at 3.33 Å) and 5 Ac (1 at 3.58, 2 at 3.78 and 2 at 3.83 Å) [HfN₆ octahedron, angles 83 to 98°]", "N1": "4 Hf at 2.32 Å and 2 Ac at 3.01 Å", "N2": "2 Li at 1.94 Å (118° apart), 2 Hf at 2.25 Å and 2 Ac at 2.57 Å", "N3": "1 Li at 1.91 Å, 3 Hf (1 at 2.15 and 2 at 2.22 Å) and 2 Ac at 2.76 Å"}, "shortest_distances_of_other_pairs_Å": {"Li–Li": 3.33}, "lowest_mixture_of_other_formulas": [{"formula": "LiHf2N3", "space_group": "Immm", "share_of_atoms": 0.75, "formation_energy_eV_per_atom": -1.78, "structure_is_by_analogy": true}, {"formula": "AcN", "space_group": "P6_3mc", "share_of_atoms": 0.25, "formation_energy_eV_per_atom": -1.291, "structure_is_from": "the Materials Project"}], "energy_above_that_mixture_meV_per_atom": -17}, "structure": {"cell": {"a": 3.335, "b": 10.957, "c": 11.166}, "sites": [["Li", "4c", 0, 0.1657, 0.25], ["Ac", "4c", 0, 0.8964, 0.25], ["Hf", "8f", 0, 0.3643, 0.5573], ["N", "4a", 0, 0, 0], ["N", "4c", 0, 0.5743, 0.25], ["N", "8f", 0, 0.2595, 0.1055]], "relaxed_in": "r²SCAN", "before_relaxation": {"source": "a calculated one from the Alexandria database", "space_group": "Cmcm", "cell": {"a": 3.344, "b": 10.985, "c": 11.201}, "sites": [["Li", "4c", 0, 0.1649, 0.25], ["Ac", "4c", 0, 0.8962, 0.25], ["Hf", "8f", 0, 0.3644, 0.557], ["N", "4a", 0, 0, 0], ["N", "4c", 0, 0.5727, 0.25], ["N", "8f", 0, 0.2596, 0.1054]]}}, "notes_on_the_results": {"notes": ["With a gap as narrow as this crystal's, r²SCAN can put the wrong valley lowest, as it does in Ge.", "Through its 4 N, Li shares edges with 3 Ac and 4 Hf, and corners with 2 Li (Li–N–Li 118°), 2 Ac and 2 Hf. Through its 8 N, Ac shares faces with 2 Ac, edges with 3 Li and 10 Hf, and corners with 2 Li, 2 Ac and 4 Hf. Through its 6 N, Hf shares edges with 2 Li, 5 Ac and 5 Hf, and corners with 1 Li, 2 Ac and 3 Hf (Hf–N–Hf 145 to 180°).", "No moments survive from a start with parallel spins.", "The band gap is indirect, from Γ to the zone-boundary point k = (0, 1, 0). The least direct gap lies at a point near k = (0, 0.92, 0). Here k is in the reciprocal axes of the conventional cell.", "In r²SCAN, a gap as narrow as this crystal's is often half the real one, or less."]}, "run_times": {"relaxation_and_ground_state": ["The learned potential PET-MAD, first guess at the structure, which DFT may not use (16 atoms): 12 s on 4 vCPUs (AMD EPYC).", "r²SCAN single point, 3 runs (16 atoms): from 38 s (80 k-points) to 77 s (48 k-points, spin-polarised) on 4 vCPUs (Intel Xeon), summing to 3.1 min.", "r²SCAN relaxation (16 atoms, 96 k-points, 8 steps): 51 s on 16 vCPUs (Intel Xeon).", "r²SCAN single point with band energies (16 atoms, 108 k-points, bands at 130 k-points): 20 s on 16 vCPUs (Intel Xeon).", "r²SCAN single point with band energies, 2 runs (16 atoms, 108 k-points): 46 s (bands at 8 k-points) and 52 s (bands at 7 k-points) on 4 vCPUs (Intel Xeon).", "r²SCAN+SOC single point with band energies (16 atoms, 80 k-points, bands at 12 k-points): 1.7 min on 16 vCPUs (Intel Xeon).", "Together these used 66 vCPU-minutes."]}}